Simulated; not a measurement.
{"series": "Ions by the loss of OH from MO(OH), in the gas", "what_changes": "the central atom, M", "about": "These values are gathered from the members' own records, and the series may have further members that aren't given here. A pair of members is compared in the methods that have both. The methods disagree on it if two put it in opposite orders, each by more than any stated margin, and it's otherwise too close to tell if one is within that margin. Signs are counted likewise. A percentage is null where the mean size is within the margin. Agreement between methods doesn't show that they're right.", "quantities": [{"quantity": "the threshold at 0 K of dissociative attachment, with the electron on what is lost, in eV", "methods_and_checks": ["A threshold is the least energy that an electron has to bring for the parts at rest, with no barrier or resonance calculated, and a negative one means that the step gives out energy. Single points in PySCF, in a triple-zeta basis with diffuse functions (quadruple zeta for CCSD(T)), on ωB97X-D3(BJ) structures, with a shared spin–orbit shift and, unless the value is vertical, zero-point energy. A member may never have been made. Each ion has the lowest form that any start reached. Other isomers weren't searched for, and may lie lower. Thresholds of attachment aren't checked against measurements."], "members": [{"member": "e⁻ + ScO(OH) → ScO + OH⁻", "ωB97M-V": 3.08, "PBE0-D3(BJ)": 3.01, "r²SCAN-D4": 3.11, "B2GP-PLYP-D3(BJ)": 2.94, "CCSD(T)": 2.99}, {"member": "e⁻ + YO(OH) → YO + OH⁻", "ωB97M-V": 2.96, "PBE0-D3(BJ)": 2.88, "r²SCAN-D4": 2.94, "B2GP-PLYP-D3(BJ)": 2.81, "CCSD(T)": 2.78}, {"member": "e⁻ + LaO(OH) → LaO + OH⁻", "ωB97M-V": 3.09, "PBE0-D3(BJ)": 3.03, "r²SCAN-D4": 3.1, "B2GP-PLYP-D3(BJ)": 2.94, "CCSD(T)": 2.87}, {"member": "e⁻ + TiO(OH) → TiO + OH⁻", "ωB97M-V": 2.98, "PBE0-D3(BJ)": 2.87, "r²SCAN-D4": 2.92, "B2GP-PLYP-D3(BJ)": 2.82, "CCSD(T)": 2.92}, {"member": "e⁻ + ZrO(OH) → ZrO + OH⁻", "note": "The methods disagree on the spin of ZrO: the triplet is lower in PBE0-D3(BJ) and r²SCAN-D4, by up to 0.09 eV. The relaxed ZrO is taken as the singlet in every method. In ωB97M-V, ZrO is a mixture of spins (⟨S²⟩ is 0.49, against 0.00 for a pure singlet), and no energy is corrected for that.", "ωB97M-V": 3.4, "PBE0-D3(BJ)": 3.55, "r²SCAN-D4": 3.55, "B2GP-PLYP-D3(BJ)": 3.43, "CCSD(T)": 3.33}, {"member": "e⁻ + HfO(OH) → HfO + OH⁻", "ωB97M-V": 2.89, "PBE0-D3(BJ)": 3.21, "r²SCAN-D4": 3.53, "B2GP-PLYP-D3(BJ)": 2.96, "CCSD(T)": 2.81}, {"member": "e⁻ + VO(OH) → VO + OH⁻", "ωB97M-V": 2.86, "PBE0-D3(BJ)": 2.68, "r²SCAN-D4": 2.64, "B2GP-PLYP-D3(BJ)": 2.72, "CCSD(T)": 2.78}, {"member": "e⁻ + NbO(OH) → NbO + OH⁻", "ωB97M-V": 3.0, "PBE0-D3(BJ)": 2.92, "r²SCAN-D4": 3.02, "B2GP-PLYP-D3(BJ)": 2.95, "CCSD(T)": 2.89}, {"member": "e⁻ + TaO(OH) → TaO + OH⁻", "note": "In ωB97M-V, TaO(OH) is a mixture of spins (⟨S²⟩ is 0.28, against 0.00 for a pure singlet), and no energy is corrected for that.", "ωB97M-V": 3.29, "PBE0-D3(BJ)": 3.47, "r²SCAN-D4": 3.53, "B2GP-PLYP-D3(BJ)": 3.21, "CCSD(T)": 3.2}, {"member": "e⁻ + CrO(OH) → CrO + OH⁻", "note": "In the reference determinant of B2GP-PLYP-D3(BJ), CrO is a mixture of spins (⟨S²⟩ is 6.56, against 6.00 for a pure quintet), which makes B2GP-PLYP-D3(BJ) less sure.", "ωB97M-V": 2.82, "PBE0-D3(BJ)": 2.8, "r²SCAN-D4": 2.95, "B2GP-PLYP-D3(BJ)": 3.27, "CCSD(T)": 3.05}, {"member": "e⁻ + MoO(OH) → MoO + OH⁻", "ωB97M-V": 3.25, "PBE0-D3(BJ)": 3.24, "r²SCAN-D4": 3.27, "B2GP-PLYP-D3(BJ)": 3.3, "CCSD(T)": 3.25}, {"member": "e⁻ + WO(OH) → WO + OH⁻", "note": "The methods disagree on the spin of WO: the singlet is lower in r²SCAN-D4, by up to 0.03 eV. The relaxed WO is taken as the triplet in every method.", "ωB97M-V": 3.07, "PBE0-D3(BJ)": 3.41, "r²SCAN-D4": 3.63, "B2GP-PLYP-D3(BJ)": 3.08, "CCSD(T)": 2.95}, {"member": "e⁻ + MnO(OH) → MnO + OH⁻", "note": "In ωB97M-V, MnO(OH) is a mixture of spins (⟨S²⟩ is 6.72, against 6.00 for a pure quintet), and no energy is corrected for that.", "ωB97M-V": 2.04, "PBE0-D3(BJ)": 1.98, "r²SCAN-D4": 1.82, "B2GP-PLYP-D3(BJ)": 2.13, "CCSD(T)": 1.96}, {"member": "e⁻ + ReO(OH) → ReO + OH⁻", "note": "The methods disagree on the spin of ReO: the doublet is lower in r²SCAN-D4, by up to 0.04 eV. The relaxed ReO is taken as the quartet in every method. The methods disagree on the spin of ReO: the sextet is lower in PBE0-D3(BJ) and r²SCAN-D4, by up to 0.15 eV. The relaxed ReO is taken as the quartet in every method. Its own record has more doubts."}, {"member": "e⁻ + FeO(OH) → FeO + OH⁻", "note": "The quartet of FeO(OH) lies too close to its sextet to be sure of its spin.", "ωB97M-V": 2.07, "PBE0-D3(BJ)": 2.18, "r²SCAN-D4": 2.18, "B2GP-PLYP-D3(BJ)": 2.68, "CCSD(T)": 2.34}, {"member": "e⁻ + RuO(OH) → RuO + OH⁻", "note": "The methods disagree on the spin of RuO(OH): the quartet is lower in r²SCAN-D4, by up to 0.03 eV. The relaxed RuO(OH) is taken as the doublet in every method.", "ωB97M-V": 2.16, "PBE0-D3(BJ)": 1.97, "r²SCAN-D4": 1.93, "B2GP-PLYP-D3(BJ)": 2.11, "CCSD(T)": 2.19}, {"member": "e⁻ + CoO(OH) → CoO + OH⁻", "note": "In the reference determinant of B2GP-PLYP-D3(BJ), CoO is a mixture of spins (⟨S²⟩ is 4.24, against 3.75 for a pure quartet), which makes B2GP-PLYP-D3(BJ) less sure.", "ωB97M-V": 2.1, "PBE0-D3(BJ)": 2.34, "r²SCAN-D4": 2.42, "B2GP-PLYP-D3(BJ)": 2.83, "CCSD(T)": 2.19}, {"member": "e⁻ + RhO(OH) → RhO + OH⁻", "ωB97M-V": 1.33, "PBE0-D3(BJ)": 1.46, "r²SCAN-D4": 1.67, "B2GP-PLYP-D3(BJ)": 1.32, "CCSD(T)": 1.46}, {"member": "e⁻ + IrO(OH) → IrO + OH⁻", "note": "The methods disagree on the spin of IrO: the doublet is lower in r²SCAN-D4, by up to 0.04 eV. The relaxed IrO is taken as the quartet in every method.", "ωB97M-V": 2.67, "PBE0-D3(BJ)": 2.74, "r²SCAN-D4": 3.04, "B2GP-PLYP-D3(BJ)": 2.93, "CCSD(T)": 3.0}, {"member": "e⁻ + NiO(OH) → NiO + OH⁻", "note": "In the reference determinant of B2GP-PLYP-D3(BJ), NiO is a mixture of spins (⟨S²⟩ is 2.47, against 2.00 for a pure triplet), which makes B2GP-PLYP-D3(BJ) less sure.", "ωB97M-V": 1.78, "PBE0-D3(BJ)": 1.92, "r²SCAN-D4": 1.92, "B2GP-PLYP-D3(BJ)": 2.04, "CCSD(T)": 1.52}, {"member": "e⁻ + PdO(OH) → PdO + OH⁻", "ωB97M-V": 0.82, "PBE0-D3(BJ)": 1.17, "r²SCAN-D4": 1.53, "B2GP-PLYP-D3(BJ)": 0.95, "CCSD(T)": 1.08}, {"member": "e⁻ + PtO(OH) → PtO + OH⁻", "note": "In the reference determinant of CCSD(T), PtO(OH) is a mixture of spins (⟨S²⟩ is 0.99, against 0.75 for a pure doublet), which makes CCSD(T) and B2GP-PLYP-D3(BJ) less sure.", "ωB97M-V": 1.66, "PBE0-D3(BJ)": 1.77, "r²SCAN-D4": 1.92, "B2GP-PLYP-D3(BJ)": 1.43, "CCSD(T)": 1.69}, {"member": "e⁻ + BO(OH) → BO + OH⁻", "ωB97M-V": 4.51, "PBE0-D3(BJ)": 4.47, "r²SCAN-D4": 4.3, "B2GP-PLYP-D3(BJ)": 4.35, "CCSD(T)": 4.28}, {"member": "e⁻ + AlO(OH) → AlO + OH⁻", "ωB97M-V": 3.07, "PBE0-D3(BJ)": 3.0, "r²SCAN-D4": 3.0, "B2GP-PLYP-D3(BJ)": 3.22, "CCSD(T)": 3.08}, {"member": "e⁻ + GaO(OH) → GaO + OH⁻", "ωB97M-V": 1.95, "PBE0-D3(BJ)": 2.02, "r²SCAN-D4": 2.03, "B2GP-PLYP-D3(BJ)": 2.24, "CCSD(T)": 2.07}, {"member": "e⁻ + InO(OH) → InO + OH⁻", "ωB97M-V": 1.16, "PBE0-D3(BJ)": 1.26, "r²SCAN-D4": 1.41, "B2GP-PLYP-D3(BJ)": 1.35, "CCSD(T)": 1.36}, {"member": "e⁻ + SiO(OH) → SiO + OH⁻", "ωB97M-V": 0.78, "PBE0-D3(BJ)": 1.13, "r²SCAN-D4": 1.23, "B2GP-PLYP-D3(BJ)": 0.86, "CCSD(T)": 0.78}, {"member": "e⁻ + GeO(OH) → GeO + OH⁻", "ωB97M-V": -0.09, "PBE0-D3(BJ)": 0.17, "r²SCAN-D4": 0.2, "B2GP-PLYP-D3(BJ)": -0.37, "CCSD(T)": -0.24}, {"member": "e⁻ + SnO(OH) → SnO + OH⁻", "ωB97M-V": 0.31, "PBE0-D3(BJ)": 0.42, "r²SCAN-D4": 0.38, "B2GP-PLYP-D3(BJ)": -0.07, "CCSD(T)": -0.04}, {"member": "e⁻ + PO(OH) → PO + OH⁻", "ωB97M-V": 3.1, "PBE0-D3(BJ)": 3.07, "r²SCAN-D4": 3.03, "B2GP-PLYP-D3(BJ)": 2.93, "CCSD(T)": 2.94}, {"member": "e⁻ + AsO(OH) → AsO + OH⁻", "ωB97M-V": 2.24, "PBE0-D3(BJ)": 2.29, "r²SCAN-D4": 2.29, "B2GP-PLYP-D3(BJ)": 2.15, "CCSD(T)": 2.16}, {"member": "e⁻ + SbO(OH) → SbO + OH⁻", "ωB97M-V": 1.96, "PBE0-D3(BJ)": 2.01, "r²SCAN-D4": 2.02, "B2GP-PLYP-D3(BJ)": 1.88, "CCSD(T)": 1.91}, {"member": "e⁻ + SO(OH) → SO + OH⁻", "ωB97M-V": 1.22, "PBE0-D3(BJ)": 1.29, "r²SCAN-D4": 1.2, "B2GP-PLYP-D3(BJ)": 1.04, "CCSD(T)": 1.06}, {"member": "e⁻ + SeO(OH) → SeO + OH⁻", "ωB97M-V": 0.87, "PBE0-D3(BJ)": 0.97, "r²SCAN-D4": 0.92, "B2GP-PLYP-D3(BJ)": 0.75, "CCSD(T)": 0.81}, {"member": "e⁻ + TeO(OH) → TeO + OH⁻", "ωB97M-V": 1.03, "PBE0-D3(BJ)": 1.1, "r²SCAN-D4": 1.06, "B2GP-PLYP-D3(BJ)": 0.91, "CCSD(T)": 1.0}]}, {"quantity": "the threshold at 0 K of dissociative ionisation, in eV", "methods_and_checks": ["A threshold is the least energy that an electron has to bring for the parts at rest, with no barrier or resonance calculated, and a negative one means that the step gives out energy. Single points in PySCF, in a triple-zeta basis with diffuse functions (quadruple zeta for CCSD(T)), on ωB97X-D3(BJ) structures, with a shared spin–orbit shift and, unless the value is vertical, zero-point energy. A member may never have been made. Each ion has the lowest form that any start reached. Other isomers weren't searched for, and may lie lower. The check that follows covers only the members that are marked as within it. On 16 measured thresholds of dissociative ionisation (of halomethanes, three hydrides and three carbonyls), ωB97M-V is off by a mean of 0.25 eV (2.1%), which passes the limit of 3% that was set beforehand, as do its trends."], "members": [{"member": "e⁻ + YO(OH) → YO⁺ + OH + 2 e⁻", "ωB97M-V": 10.65, "PBE0-D3(BJ)": 10.58, "r²SCAN-D4": 10.61, "B2GP-PLYP-D3(BJ)": 10.67, "CCSD(T)": 10.67}, {"member": "e⁻ + LaO(OH) → LaO⁺ + OH + 2 e⁻", "ωB97M-V": 9.91, "PBE0-D3(BJ)": 9.89, "r²SCAN-D4": 9.93, "B2GP-PLYP-D3(BJ)": 9.97, "CCSD(T)": 9.89}, {"member": "e⁻ + TiO(OH) → TiO⁺ + OH + 2 e⁻", "ωB97M-V": 11.46, "PBE0-D3(BJ)": 11.41, "r²SCAN-D4": 11.56, "B2GP-PLYP-D3(BJ)": 11.37, "CCSD(T)": 11.55}, {"member": "e⁻ + ZrO(OH) → ZrO⁺ + OH + 2 e⁻", "ωB97M-V": 11.78, "PBE0-D3(BJ)": 11.83, "r²SCAN-D4": 11.94, "B2GP-PLYP-D3(BJ)": 11.93, "CCSD(T)": 12.0}, {"member": "e⁻ + HfO(OH) → HfO⁺ + OH + 2 e⁻", "ωB97M-V": 12.58, "PBE0-D3(BJ)": 12.52, "r²SCAN-D4": 12.74, "B2GP-PLYP-D3(BJ)": 12.47, "CCSD(T)": 12.45}, {"member": "e⁻ + VO(OH) → VO⁺ + OH + 2 e⁻", "ωB97M-V": 11.76, "PBE0-D3(BJ)": 11.72, "r²SCAN-D4": 11.85, "B2GP-PLYP-D3(BJ)": 11.69, "CCSD(T)": 11.83}, {"member": "e⁻ + NbO(OH) → NbO⁺ + OH + 2 e⁻", "ωB97M-V": 11.68, "PBE0-D3(BJ)": 11.76, "r²SCAN-D4": 12.11, "B2GP-PLYP-D3(BJ)": 11.79, "CCSD(T)": 11.85}, {"member": "e⁻ + TaO(OH) → TaO⁺ + OH + 2 e⁻", "note": "In ωB97M-V, TaO(OH) is a mixture of spins (⟨S²⟩ is 0.28, against 0.00 for a pure singlet), and no energy is corrected for that.", "ωB97M-V": 13.07, "PBE0-D3(BJ)": 12.84, "r²SCAN-D4": 12.92, "B2GP-PLYP-D3(BJ)": 12.84, "CCSD(T)": 12.98}, {"member": "e⁻ + CrO(OH) → CrO⁺ + OH + 2 e⁻", "note": "ωB97M-V is 0.40 eV from CCSD(T) for this value, so the main value is unsure. In the reference determinant of CCSD(T), CrO⁺ is a mixture of spins (⟨S²⟩ is 4.21, against 3.75 for a pure quartet), which makes CCSD(T) and B2GP-PLYP-D3(BJ) less sure.", "ωB97M-V": 12.54, "PBE0-D3(BJ)": 12.61, "r²SCAN-D4": 12.98, "B2GP-PLYP-D3(BJ)": 13.23, "CCSD(T)": 12.94}, {"member": "e⁻ + MoO(OH) → MoO⁺ + OH + 2 e⁻", "note": "The methods disagree on the spin of MoO⁺: the doublet is lower in ωB97M-V, by up to 0.10 eV. The relaxed MoO⁺ is taken as the quartet in every method.", "ωB97M-V": 12.49, "PBE0-D3(BJ)": 12.45, "r²SCAN-D4": 12.56, "B2GP-PLYP-D3(BJ)": 12.42, "CCSD(T)": 12.44}, {"member": "e⁻ + WO(OH) → WO⁺ + OH + 2 e⁻", "ωB97M-V": 12.84, "PBE0-D3(BJ)": 12.73, "r²SCAN-D4": 12.83, "B2GP-PLYP-D3(BJ)": 12.7, "CCSD(T)": 12.69}, {"member": "e⁻ + MnO(OH) → MnO⁺ + OH + 2 e⁻", "note": "In ωB97M-V, MnO(OH) is a mixture of spins (⟨S²⟩ is 6.72, against 6.00 for a pure quintet), and no energy is corrected for that. In ωB97M-V, MnO⁺ is a mixture of spins (⟨S²⟩ is 6.81, against 6.00 for a pure quintet), and no energy is corrected for that.", "ωB97M-V": 12.23, "PBE0-D3(BJ)": 12.18, "r²SCAN-D4": 12.39, "B2GP-PLYP-D3(BJ)": 12.2, "CCSD(T)": 12.4}, {"member": "e⁻ + ReO(OH) → ReO⁺ + OH + 2 e⁻", "note": "The methods disagree on the spin of ReO⁺: the triplet is lower in B2GP-PLYP-D3(BJ), by up to 0.37 eV. The relaxed ReO⁺ is taken as the quintet in every method. The methods disagree on the spin of ReO⁺: the singlet is lower in B2GP-PLYP-D3(BJ), by up to 0.14 eV. The relaxed ReO⁺ is taken as the quintet in every method.", "ωB97M-V": 13.66, "PBE0-D3(BJ)": 13.34, "r²SCAN-D4": 13.48, "B2GP-PLYP-D3(BJ)": 13.84, "CCSD(T)": 13.43}, {"member": "e⁻ + FeO(OH) → FeO⁺ + OH + 2 e⁻", "note": "The quartet of FeO(OH) lies too close to its sextet to be sure of its spin.", "ωB97M-V": 12.43, "PBE0-D3(BJ)": 12.38, "r²SCAN-D4": 12.49, "B2GP-PLYP-D3(BJ)": 12.31, "CCSD(T)": 12.58}, {"member": "e⁻ + RuO(OH) → RuO⁺ + OH + 2 e⁻", "note": "The methods disagree on the spin of RuO(OH): the quartet is lower in r²SCAN-D4, by up to 0.03 eV. The relaxed RuO(OH) is taken as the doublet in every method. The methods disagree on the spin of RuO⁺: the quartet is lower in PBE0-D3(BJ) and r²SCAN-D4, by up to 0.39 eV. The relaxed RuO⁺ is taken as the doublet in every method. Its own record has more doubts.", "ωB97M-V": 12.2, "PBE0-D3(BJ)": 12.35, "r²SCAN-D4": 12.68, "B2GP-PLYP-D3(BJ)": 12.28, "CCSD(T)": 12.49}, {"member": "e⁻ + CoO(OH) → CoO⁺ + OH + 2 e⁻", "ωB97M-V": 12.5, "PBE0-D3(BJ)": 12.51, "r²SCAN-D4": 12.69, "B2GP-PLYP-D3(BJ)": 12.65, "CCSD(T)": 12.66}, {"member": "e⁻ + RhO(OH) → RhO⁺ + OH + 2 e⁻", "ωB97M-V": 11.63, "PBE0-D3(BJ)": 11.77, "r²SCAN-D4": 12.12, "B2GP-PLYP-D3(BJ)": 11.74, "CCSD(T)": 11.88}, {"member": "e⁻ + IrO(OH) → IrO⁺ + OH + 2 e⁻", "note": "CCSD(T) is unsure, since its triples move it by 0.72 eV for this value.", "ωB97M-V": 13.74, "PBE0-D3(BJ)": 13.59, "r²SCAN-D4": 13.79, "B2GP-PLYP-D3(BJ)": 14.13, "CCSD(T)": 14.05}, {"member": "e⁻ + NiO(OH) → NiO⁺ + OH + 2 e⁻", "ωB97M-V": 12.57, "PBE0-D3(BJ)": 12.58, "r²SCAN-D4": 12.82, "B2GP-PLYP-D3(BJ)": 12.15, "CCSD(T)": 12.49}, {"member": "e⁻ + PdO(OH) → PdO⁺ + OH + 2 e⁻", "ωB97M-V": 11.43, "PBE0-D3(BJ)": 11.59, "r²SCAN-D4": 11.89, "B2GP-PLYP-D3(BJ)": 11.69, "CCSD(T)": 11.66}, {"member": "e⁻ + PtO(OH) → PtO⁺ + OH + 2 e⁻", "note": "ωB97M-V is 0.40 eV from CCSD(T) for this value, so the main value is unsure. In the reference determinant of CCSD(T), PtO(OH) is a mixture of spins (⟨S²⟩ is 0.99, against 0.75 for a pure doublet), which makes CCSD(T) and B2GP-PLYP-D3(BJ) less sure.", "ωB97M-V": 13.0, "PBE0-D3(BJ)": 13.14, "r²SCAN-D4": 13.6, "B2GP-PLYP-D3(BJ)": 13.3, "CCSD(T)": 13.4}, {"member": "e⁻ + BO(OH) → BO⁺ + OH + 2 e⁻", "ωB97M-V": 19.18, "PBE0-D3(BJ)": 19.28, "r²SCAN-D4": 19.2, "B2GP-PLYP-D3(BJ)": 19.14, "CCSD(T)": 19.08}, {"member": "e⁻ + GaO(OH) → GaO⁺ + OH + 2 e⁻", "note": "ωB97M-V is 0.43 eV from CCSD(T) for this value, so the main value is unsure.", "ωB97M-V": 13.46, "PBE0-D3(BJ)": 13.38, "r²SCAN-D4": 13.61, "B2GP-PLYP-D3(BJ)": 13.81, "CCSD(T)": 13.89}, {"member": "e⁻ + InO(OH) → InO⁺ (as loosely held pieces) + OH + 2 e⁻", "note": "InO⁺ has 1 stretched or broken In–O bond (2.92 Å). Without the long bond, its pieces are In (Hirshfeld charge +0.88) and O (Hirshfeld charge +0.12). So this value isn't comparable with an intact ion's. CCSD(T) is unsure, since its triples move it by 0.64 eV for this value.", "ωB97M-V": 11.78, "PBE0-D3(BJ)": 11.71, "r²SCAN-D4": 12.15, "B2GP-PLYP-D3(BJ)": 11.9, "CCSD(T)": 11.99}, {"member": "e⁻ + SiO(OH) → SiO⁺ + OH + 2 e⁻", "ωB97M-V": 13.98, "PBE0-D3(BJ)": 14.11, "r²SCAN-D4": 14.17, "B2GP-PLYP-D3(BJ)": 14.22, "CCSD(T)": 14.11}, {"member": "e⁻ + GeO(OH) → GeO⁺ + OH + 2 e⁻", "ωB97M-V": 12.31, "PBE0-D3(BJ)": 12.44, "r²SCAN-D4": 12.69, "B2GP-PLYP-D3(BJ)": 12.37, "CCSD(T)": 12.6}, {"member": "e⁻ + SnO(OH) → SnO⁺ + OH + 2 e⁻", "ωB97M-V": 11.45, "PBE0-D3(BJ)": 11.42, "r²SCAN-D4": 11.59, "B2GP-PLYP-D3(BJ)": 11.45, "CCSD(T)": 11.53}, {"member": "e⁻ + PO(OH) → PO⁺ + OH + 2 e⁻", "ωB97M-V": 13.1, "PBE0-D3(BJ)": 13.25, "r²SCAN-D4": 13.26, "B2GP-PLYP-D3(BJ)": 13.04, "CCSD(T)": 13.07}, {"member": "e⁻ + AsO(OH) → AsO⁺ + OH + 2 e⁻", "ωB97M-V": 12.27, "PBE0-D3(BJ)": 12.36, "r²SCAN-D4": 12.41, "B2GP-PLYP-D3(BJ)": 12.15, "CCSD(T)": 12.21}, {"member": "e⁻ + SbO(OH) → SbO⁺ + OH + 2 e⁻", "ωB97M-V": 11.79, "PBE0-D3(BJ)": 11.78, "r²SCAN-D4": 11.84, "B2GP-PLYP-D3(BJ)": 11.59, "CCSD(T)": 11.68}, {"member": "e⁻ + SO(OH) → SO⁺ + OH + 2 e⁻", "ωB97M-V": 13.22, "PBE0-D3(BJ)": 13.39, "r²SCAN-D4": 13.39, "B2GP-PLYP-D3(BJ)": 13.09, "CCSD(T)": 13.09}, {"member": "e⁻ + SeO(OH) → SeO⁺ + OH + 2 e⁻", "ωB97M-V": 12.57, "PBE0-D3(BJ)": 12.69, "r²SCAN-D4": 12.71, "B2GP-PLYP-D3(BJ)": 12.37, "CCSD(T)": 12.45}, {"member": "e⁻ + TeO(OH) → TeO⁺ + OH + 2 e⁻", "ωB97M-V": 12.07, "PBE0-D3(BJ)": 12.11, "r²SCAN-D4": 12.13, "B2GP-PLYP-D3(BJ)": 11.8, "CCSD(T)": 11.93}], "agreement": {"margin": 0.05, "all methods": {"on_each_member's_sign": {"agree": 33, "disagree": 0}, "on_each_pair's_order": {"agree": 443, "disagree": 44, "too_close_to_tell": 41}}, "PBE0-D3(BJ) against ωB97M-V": {"on_each_member's_sign": {"agree": 33, "disagree": 0}, "on_each_pair's_order": {"agree": 488, "disagree": 3, "too_close_to_tell": 37}, "mean_difference": 0.0109, "mean_absolute_difference_as_percent_of_the_mean_size": 0.8, "mean_absolute_difference_in_changes_between_members_as_percent_of_their_mean_size": 9.8}, "r²SCAN-D4 against ωB97M-V": {"on_each_member's_sign": {"agree": 33, "disagree": 0}, "on_each_pair's_order": {"agree": 469, "disagree": 18, "too_close_to_tell": 41}, "mean_difference": 0.176, "mean_absolute_difference_as_percent_of_the_mean_size": 1.6, "mean_absolute_difference_in_changes_between_members_as_percent_of_their_mean_size": 15.6}, "B2GP-PLYP-D3(BJ) against ωB97M-V": {"on_each_member's_sign": {"agree": 33, "disagree": 0}, "on_each_pair's_order": {"agree": 469, "disagree": 22, "too_close_to_tell": 37}, "mean_difference": 0.0294, "mean_absolute_difference_as_percent_of_the_mean_size": 1.3, "mean_absolute_difference_in_changes_between_members_as_percent_of_their_mean_size": 18.2}, "CCSD(T) against ωB97M-V": {"on_each_member's_sign": {"agree": 33, "disagree": 0}, "on_each_pair's_order": {"agree": 465, "disagree": 21, "too_close_to_tell": 42}, "mean_difference": 0.0797, "mean_absolute_difference_as_percent_of_the_mean_size": 1.3, "mean_absolute_difference_in_changes_between_members_as_percent_of_their_mean_size": 16.0}}}, {"quantity": "the threshold at 0 K of dissociative attachment, with the electron on what remains, in eV", "methods_and_checks": ["A threshold is the least energy that an electron has to bring for the parts at rest, with no barrier or resonance calculated, and a negative one means that the step gives out energy. Single points in PySCF, in a triple-zeta basis with diffuse functions (quadruple zeta for CCSD(T)), on ωB97X-D3(BJ) structures, with a shared spin–orbit shift and, unless the value is vertical, zero-point energy. A member may never have been made. Each ion has the lowest form that any start reached. Other isomers weren't searched for, and may lie lower. Thresholds of attachment aren't checked against measurements."], "members": [{"member": "e⁻ + YO(OH) → YO⁻ + OH", "ωB97M-V": 3.34, "PBE0-D3(BJ)": 3.27, "r²SCAN-D4": 3.46, "B2GP-PLYP-D3(BJ)": 3.3, "CCSD(T)": 3.18}, {"member": "e⁻ + LaO(OH) → LaO⁻ + OH", "ωB97M-V": 3.82, "PBE0-D3(BJ)": 3.71, "r²SCAN-D4": 3.91, "B2GP-PLYP-D3(BJ)": 3.73, "CCSD(T)": 3.63}, {"member": "e⁻ + TiO(OH) → TiO⁻ + OH", "ωB97M-V": 3.47, "PBE0-D3(BJ)": 3.41, "r²SCAN-D4": 3.6, "B2GP-PLYP-D3(BJ)": 3.46, "CCSD(T)": 3.38}, {"member": "e⁻ + ZrO(OH) → ZrO⁻ + OH", "ωB97M-V": 3.98, "PBE0-D3(BJ)": 3.99, "r²SCAN-D4": 4.09, "B2GP-PLYP-D3(BJ)": 4.09, "CCSD(T)": 3.92}, {"member": "e⁻ + HfO(OH) → HfO⁻ + OH", "ωB97M-V": 4.08, "PBE0-D3(BJ)": 4.09, "r²SCAN-D4": 4.16, "B2GP-PLYP-D3(BJ)": 4.23, "CCSD(T)": 4.01}, {"member": "e⁻ + VO(OH) → VO⁻ + OH", "note": "In the reference determinant of CCSD(T), VO⁻ is a mixture of spins (⟨S²⟩ is 2.18, against 2.00 for a pure triplet), which makes CCSD(T) and B2GP-PLYP-D3(BJ) less sure.", "ωB97M-V": 3.42, "PBE0-D3(BJ)": 3.33, "r²SCAN-D4": 3.4, "B2GP-PLYP-D3(BJ)": 3.5}, {"member": "e⁻ + NbO(OH) → NbO⁻ + OH", "note": "In the reference determinant of B2GP-PLYP-D3(BJ), NbO⁻ is a mixture of spins (⟨S²⟩ is 2.24, against 2.00 for a pure triplet), which makes B2GP-PLYP-D3(BJ) less sure.", "ωB97M-V": 3.55, "r²SCAN-D4": 3.77, "B2GP-PLYP-D3(BJ)": 3.66, "CCSD(T)": 3.41}, {"member": "e⁻ + TaO(OH) → TaO⁻ + OH", "note": "In ωB97M-V, TaO(OH) is a mixture of spins (⟨S²⟩ is 0.28, against 0.00 for a pure singlet), and no energy is corrected for that. Its own record has more doubts.", "ωB97M-V": 4.2, "PBE0-D3(BJ)": 4.09, "r²SCAN-D4": 4.27, "B2GP-PLYP-D3(BJ)": 4.29, "CCSD(T)": 4.12}, {"member": "e⁻ + CrO(OH) → CrO⁻ + OH", "note": "The methods disagree on the spin of CrO⁻: the quartet is lower in ωB97M-V, by up to 0.02 eV. The relaxed CrO⁻ is taken as the sextet in every method.", "PBE0-D3(BJ)": 3.22, "r²SCAN-D4": 3.31, "B2GP-PLYP-D3(BJ)": 3.52, "CCSD(T)": 3.68}, {"member": "e⁻ + MoO(OH) → MoO⁻ + OH", "note": "The methods disagree on the spin of MoO⁻: the sextet is lower in PBE0-D3(BJ) and r²SCAN-D4, by up to 0.23 eV. The relaxed MoO⁻ is taken as the quartet in every method.", "ωB97M-V": 3.77, "PBE0-D3(BJ)": 3.9, "r²SCAN-D4": 4.0, "B2GP-PLYP-D3(BJ)": 3.98, "CCSD(T)": 3.79}, {"member": "e⁻ + WO(OH) → WO⁻ + OH", "ωB97M-V": 3.78, "PBE0-D3(BJ)": 3.94, "r²SCAN-D4": 4.08, "B2GP-PLYP-D3(BJ)": 3.98, "CCSD(T)": 3.8}, {"member": "e⁻ + MnO(OH) → MnO⁻ + OH", "note": "In ωB97M-V, MnO(OH) is a mixture of spins (⟨S²⟩ is 6.72, against 6.00 for a pure quintet), and no energy is corrected for that. In the reference determinant of CCSD(T), MnO⁻ is a mixture of spins (⟨S²⟩ is 6.64, against 6.00 for a pure quintet), which makes CCSD(T) and B2GP-PLYP-D3(BJ) less sure.", "ωB97M-V": 2.27, "PBE0-D3(BJ)": 2.38, "r²SCAN-D4": 2.34, "B2GP-PLYP-D3(BJ)": 2.31, "CCSD(T)": 2.37}, {"member": "e⁻ + ReO(OH) → ReO⁻ + OH", "ωB97M-V": 3.43, "PBE0-D3(BJ)": 3.44, "r²SCAN-D4": 3.64, "B2GP-PLYP-D3(BJ)": 3.6, "CCSD(T)": 3.4}, {"member": "e⁻ + FeO(OH) → FeO⁻ + OH", "note": "ωB97M-V is 0.42 eV from CCSD(T) for this value, so the main value is unsure. The quartet of FeO(OH) lies too close to its sextet to be sure of its spin. Its own record has more doubts.", "ωB97M-V": 2.19, "PBE0-D3(BJ)": 2.37, "r²SCAN-D4": 2.41, "B2GP-PLYP-D3(BJ)": 2.53, "CCSD(T)": 2.61}, {"member": "e⁻ + RuO(OH) → RuO⁻ + OH", "note": "The methods disagree on the spin of RuO(OH): the quartet is lower in r²SCAN-D4, by up to 0.03 eV. The relaxed RuO(OH) is taken as the doublet in every method. In the reference determinant of B2GP-PLYP-D3(BJ), RuO⁻ is a mixture of spins (⟨S²⟩ is 4.10, against 3.75 for a pure quartet), which makes B2GP-PLYP-D3(BJ) less sure.", "ωB97M-V": 2.55, "PBE0-D3(BJ)": 2.36, "r²SCAN-D4": 2.28, "B2GP-PLYP-D3(BJ)": 2.67, "CCSD(T)": 2.52}, {"member": "e⁻ + CoO(OH) → CoO⁻ + OH", "note": "The triplet of CoO⁻ lies too close to its quintet to be sure of its spin.", "ωB97M-V": 2.29, "PBE0-D3(BJ)": 2.36, "r²SCAN-D4": 2.46, "B2GP-PLYP-D3(BJ)": 2.62, "CCSD(T)": 2.41}, {"member": "e⁻ + RhO(OH) → RhO⁻ + OH", "note": "In the reference determinant of CCSD(T), RhO⁻ is a mixture of spins (⟨S²⟩ is 2.23, against 2.00 for a pure triplet), which makes CCSD(T) less sure.", "ωB97M-V": 1.83, "PBE0-D3(BJ)": 1.72, "r²SCAN-D4": 1.75, "B2GP-PLYP-D3(BJ)": 1.61, "CCSD(T)": 1.68}, {"member": "e⁻ + IrO(OH) → IrO⁻ + OH", "ωB97M-V": 2.49, "PBE0-D3(BJ)": 2.34, "r²SCAN-D4": 2.43, "B2GP-PLYP-D3(BJ)": 2.65, "CCSD(T)": 2.59}, {"member": "e⁻ + NiO(OH) → NiO⁻ + OH", "note": "The doublet of NiO⁻ lies too close to its quartet to be sure of its spin.", "ωB97M-V": 2.11, "PBE0-D3(BJ)": 2.04, "r²SCAN-D4": 2.06, "B2GP-PLYP-D3(BJ)": 1.81, "CCSD(T)": 1.88}, {"member": "e⁻ + PdO(OH) → PdO⁻ + OH", "note": "In the reference determinant of B2GP-PLYP-D3(BJ), PdO⁻ is a mixture of spins (⟨S²⟩ is 1.48, against 0.75 for a pure doublet), which makes B2GP-PLYP-D3(BJ) less sure.", "ωB97M-V": 1.12, "PBE0-D3(BJ)": 1.2, "r²SCAN-D4": 1.32, "B2GP-PLYP-D3(BJ)": 1.36, "CCSD(T)": 1.03}, {"member": "e⁻ + PtO(OH) → PtO⁻ + OH", "note": "In the reference determinant of CCSD(T), PtO(OH) is a mixture of spins (⟨S²⟩ is 0.99, against 0.75 for a pure doublet), which makes CCSD(T) and B2GP-PLYP-D3(BJ) less sure.", "ωB97M-V": 1.26, "PBE0-D3(BJ)": 1.27, "r²SCAN-D4": 1.46, "B2GP-PLYP-D3(BJ)": 1.13, "CCSD(T)": 1.27}, {"member": "e⁻ + BO(OH) → BO⁻ + OH", "ωB97M-V": 3.55, "PBE0-D3(BJ)": 3.64, "r²SCAN-D4": 3.61, "B2GP-PLYP-D3(BJ)": 3.64, "CCSD(T)": 3.53}, {"member": "e⁻ + GaO(OH) → GaO⁻ + OH", "ωB97M-V": 1.15, "PBE0-D3(BJ)": 1.2, "r²SCAN-D4": 1.21, "B2GP-PLYP-D3(BJ)": 1.23, "CCSD(T)": 1.21}, {"member": "e⁻ + InO(OH) → InO⁻ + OH", "ωB97M-V": 0.77, "PBE0-D3(BJ)": 0.78, "r²SCAN-D4": 0.78, "B2GP-PLYP-D3(BJ)": 0.69, "CCSD(T)": 0.73}, {"member": "e⁻ + SiO(OH) → SiO⁻ + OH", "ωB97M-V": 2.48, "PBE0-D3(BJ)": 2.45, "r²SCAN-D4": 2.55, "B2GP-PLYP-D3(BJ)": 2.55, "CCSD(T)": 2.47}, {"member": "e⁻ + GeO(OH) → GeO⁻ + OH", "ωB97M-V": 1.41, "PBE0-D3(BJ)": 1.4, "r²SCAN-D4": 1.42, "B2GP-PLYP-D3(BJ)": 1.19, "CCSD(T)": 1.34}, {"member": "e⁻ + SnO(OH) → SnO⁻ + OH", "ωB97M-V": 1.36, "PBE0-D3(BJ)": 1.27, "r²SCAN-D4": 1.23, "B2GP-PLYP-D3(BJ)": 1.1, "CCSD(T)": 1.13}, {"member": "e⁻ + PO(OH) → PO⁻ + OH", "ωB97M-V": 3.75, "PBE0-D3(BJ)": 3.41, "r²SCAN-D4": 3.34, "B2GP-PLYP-D3(BJ)": 3.6, "CCSD(T)": 3.66}, {"member": "e⁻ + AsO(OH) → AsO⁻ + OH", "ωB97M-V": 2.66, "PBE0-D3(BJ)": 2.45, "r²SCAN-D4": 2.43, "B2GP-PLYP-D3(BJ)": 2.65, "CCSD(T)": 2.7}, {"member": "e⁻ + SbO(OH) → SbO⁻ + OH", "ωB97M-V": 2.14, "PBE0-D3(BJ)": 1.98, "r²SCAN-D4": 1.99, "B2GP-PLYP-D3(BJ)": 2.2, "CCSD(T)": 2.23}, {"member": "e⁻ + SO(OH) → SO⁻ + OH", "ωB97M-V": 1.79, "PBE0-D3(BJ)": 1.81, "r²SCAN-D4": 1.83, "B2GP-PLYP-D3(BJ)": 1.76, "CCSD(T)": 1.75}, {"member": "e⁻ + SeO(OH) → SeO⁻ + OH", "ωB97M-V": 1.14, "PBE0-D3(BJ)": 1.15, "r²SCAN-D4": 1.2, "B2GP-PLYP-D3(BJ)": 1.17, "CCSD(T)": 1.17}, {"member": "e⁻ + TeO(OH) → TeO⁻ + OH", "ωB97M-V": 0.99, "PBE0-D3(BJ)": 0.98, "r²SCAN-D4": 1.06, "B2GP-PLYP-D3(BJ)": 1.12, "CCSD(T)": 1.08}]}]}